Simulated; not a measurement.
{"step": "Ti(CH3)* → Ti(CH2)* + H*", "face": "C49-TiSi₂(021)", "about": "Part of a network of reactions for the thermal atomic layer deposition of TiSi2 on itself. The slab was cut from the crystal at rev-vdW-DF2's lattice (a = 3.537, b = 13.585, c = 3.572 Å), and is 8.6 Å thick, with its lowest 56% of atoms held and Si outermost. In rev-vdW-DF2 it had the lowest surface energy, by only 0.1%, of 34 endings of 9 low-index faces that aren't polar, each in its smallest cell, at chemical potentials midway between those of the film's equilibria with its two neighbouring solids. In rev-vdW-DF2's tests of this slab with Cl, CO and an adatom, a finer k-mesh than the energies' moved an energy of adsorption by up to 0.010 eV (0.7%), a wider cell (where the site was the same) by 0.01 eV (0.8%), and more held layers by 0.04 eV (3.3%), where the percentages are of those energies' mean size. By rev-vdW-DF2's static energies this ending would take up more Si even at the film's Si-poor limit, so a lone fragment here binds to a face that would probably be partly covered. The solid TiSi2 of a cycle's reactions is the usual form, against which this one's static energy is -0.015 eV an atom in rev-vdW-DF2. The film is taken to be this form of the crystal, though it may grow in another, or be amorphous.", "method": "Plane-wave PAW DFT in our DFT code. rev-vdW-DF2 made the structures and vibrations, from starts that learned potentials proposed, and r²SCAN+rVV10, optB88-vdW and RPBE are single points on those structures. optB88-vdW is close kin to rev-vdW-DF2, so their agreement shows little, and RPBE has no dispersion, so it binds large fragments too weakly. A star marks what is adsorbed. Each fragment is alone in its cell on a clean face, where a film that grows is crowded and rough. Energies are electronic, with no zero-point energy unless they say so. The slab is Ti30Si60, with its lowest 50 atoms held, in a cell of 1.36 nm² by 25 Å, with a dipole correction. Its k-mesh is 2×2 shifted for structures and 3×3 for energies, which are extrapolated from a Gaussian smearing of 0.2 eV. Each energy had a search for lower electronic states. rev-vdW-DF2's also tested for a magnet, and the other methods have spin only where it found one. Wavenumbers are with the slab held still, so by the reduced mass the stretch of a bond to one of its atoms is too low, by up to about half where that atom is much the lighter. Reactants and products are each at their lowest found, and apart, from runs that aren't among those timed here. Atoms count as bonded within 1.22 times the sum of their covalent radii plus 0.1 Å, and hollows of different stacking aren't told apart.", "search": "The learned potential PET-MAD began 18 scans and 40 guesses with the bonds half made, and refined the lowest, which it also tried at 24 other places. Another learned potential climbed from 32 copies of the lowest tops. DFT tried 4 of the lowest paths, and a lower one may exist. Moves between sites and conformers are taken to be faster than the step. One calculator jumped between all these structures, which is the likely cause of any warning on its trajectory's energy.", "known_errors": ["Against 15 barriers of small molecules on Ru, Rh, Ir and NiAl, derived from measurements (three are those of functionals that match molecular beams, one of them RPBE), the mean absolute error was 0.41 eV (46% of the mean size) in rev-vdW-DF2, 0.50 (55%) in r²SCAN+rVV10, 0.35 (39%) in optB88-vdW and 0.16 (18%) in RPBE. On average rev-vdW-DF2 put the 7 from the gas 0.56 eV (77%) too low, the 5 splittings on the surface 0.29 eV (31%) too low and the 3 recombinations 0.28 eV (22%) too high. In rev-vdW-DF2, 29 differences between them of over 0.2 eV (0.87 on average) were 58% off, and 86% had the right sign. So rev-vdW-DF2 missed our pass mark (0.2 eV and 25%, with differences under 50% off and 85% right in sign). RPBE met it. Trends between faces are barely tested. No measured case had a halogen, a precursor or a large ligand, or was on Mo or a silicide.", "In all 26 whole reactions that were checked against tabulated enthalpies (of metal halides, carbonyls and RuO₄), all four methods put the way from the gaseous precursor to the film too far uphill, by a mean 1.6 to 1.9 eV a molecule (47% to 57% of the mean size). Their spread doesn't show this error, and how it's shared among the steps is unknown.", "A random 162 steps were searched again on PET-MAD alone, about three times as hard and from another seed. In rev-vdW-DF2 its top was over 0.1 eV lower (about 14% of a typical barrier) in 24, and that much higher in 11. Only 10 of the lower ones were converged saddles that lead to the products, and those were at most 0.5 eV lower.", "As a test of the program alone, VASP made r²SCAN+rVV10 single points on the same structures for 1099 steps of smaller fragments without spin. Its barriers differed from our DFT code's by a mean 0.004 eV (0.6% of their mean size), and by at most 0.03."], "outcome": "The top is a saddle that was converged on DFT's forces, with a negative curvature along its mode. DFT relaxations from its two sides gave the structures before and after it. Those could stop at 0.05 eV/Å, so either may be a shelf and no true minimum.", "top_above_the_reactants_eV": {"rev-vdW-DF2": 0.87, "r²SCAN+rVV10": 0.94, "optB88-vdW": 0.94, "RPBE": 1.06, "range": "0.19 eV, 20% of their mean size (0.07 eV without RPBE)"}, "reaction_energy_eV": {"rev-vdW-DF2": 0.1, "r²SCAN+rVV10": 0.05, "optB88-vdW": 0.15, "RPBE": 0.41, "range": "0.36 eV, 203% of their mean size (0.10 eV without RPBE)", "signs": "agree"}, "rates": {"about": "By transition-state theory, at kT/h over the highest in free energy of the top and the two sides, with no tunnelling, diffusion or count of equivalent paths. Where two fragments meet, a constant is per site, and is to be multiplied by both coverages. The adsorbate's atoms vibrate harmonically on a rigid slab, with imaginary modes and those under 50 cm⁻¹ raised to that, which understates the entropy of what is loosely bound.", "°C": [200, 300, 400], "forward": {"rev-vdW-DF2_zero_point_change_to_the_top_eV": -0.13, "rev-vdW-DF2_prefactor_over_the_top_at_300_°C_per_s": "2.6e+12", "log10_rate_constant_per_s": {"rev-vdW-DF2": [4.5, 5.9, 6.9], "r²SCAN+rVV10": [3.8, 5.3, 6.4], "optB88-vdW": [3.8, 5.3, 6.4], "RPBE": [2.5, 4.3, 5.5], "range": [2.0, 1.6, 1.4], "range_without_RPBE": [0.7, 0.6, 0.5]}}, "backward": {"rev-vdW-DF2_zero_point_change_to_the_top_eV": 0.0, "rev-vdW-DF2_prefactor_over_the_top_at_300_°C_per_s": "1.0e+13", "log10_rate_constant_per_s": {"rev-vdW-DF2": [4.7, 6.2, 7.2], "r²SCAN+rVV10": [3.5, 5.2, 6.4], "optB88-vdW": [4.6, 6.1, 7.1], "RPBE": [6.0, 7.3, 8.2], "range": [2.5, 2.1, 1.8], "range_without_RPBE": [1.2, 1.0, 0.8]}}}, "in_rev-vdW-DF2": {"apart": {"Ti(CH3)*": "Ti to 4 Si and 2 Ti; C to 1 Si", "Ti(CH2)*": "Ti to 3 Si and 3 Ti; C to 1 Si and 2 Ti", "H*": "H to 1 Si"}, "along_the_path": {"before": {"eV_against_the_top_on_the_structures_mesh": -0.68, "parting_C2–H3_Å": 1.12, "bonded": "Ti to 4 Si and 2 Ti; C to 1 Si"}, "top": {"eV_against_the_top_on_the_structures_mesh": 0.0, "parting_C2–H3_Å": 1.55, "bonded": "Ti to 4 Si and 2 Ti; C to 1 Si; H to 1 Ti"}, "after": {"eV_against_the_top_on_the_structures_mesh": -0.49, "parting_C2–H3_Å": 2.42, "bonded": "Ti to 4 Si and 2 Ti; C to 1 Si; H to 1 Ti"}}, "at_the_top": {"bonds_to_the_slab_Å": {"Ti1–Si(s)": [2.56, 2.57, 2.58, 2.8], "Ti1–Ti(s)": [2.71, 2.83], "C2–Si(s)": [1.94], "H3–Ti(s)": [2.07]}, "own_bonds_Å": {"Ti1–C2": 2.08, "Ti1–H3": 1.8, "C2–H4": 1.12, "C2–H5": 1.1}, "bader_charge_e": 0.04, "bader_charges_e": {"Ti1": 1.1, "C2": -0.93, "H3": -0.22, "H4": 0.01, "H5": 0.07}, "work_function_eV": {"clean": 4.95, "with_it": 4.47}, "d_band_centre_of_the_bonded_atoms_when_clean_eV": 1.01, "largest_move_of_a_slab_atom_Å": 0.35, "wavenumbers_cm-1": "991i 160 175 206 236 339 496 669 713 821 893 1319 1499 2728 3029", "structure_Å": "Ti1 0.00 0.00 0.58; C2 -1.81 0.58 1.42; H3 -0.77 1.60 0.89; H4 -1.68 -0.18 2.24; H5 -2.45 1.40 1.76; Si(s) -0.31 -0.50 -1.92; Ti(s) 2.23 -0.33 -1.11; Ti(s) -0.48 2.06 -1.11; Si(s) 0.60 -2.35 -0.25; Si(s) -2.43 -0.09 -0.29; Si(s) 1.90 1.99 0.07"}}, "run_times": ["a search for a fragment's poses with the learned potential PET-MAD (95 atoms): 245 s on 16 vCPUs (AMD EPYC).", "a search for a step's saddles with the learned potential PET-MAD (95 atoms): 1,147 s on 16 vCPUs (AMD EPYC).", "rev-vdW-DF2 search for a saddle and its ends in our DFT code, with the learned potential PET-MAD choosing the steps, 2 runs (95 atoms): 1,024 to 1,983 s each on 16 vCPUs (AMD EPYC, Intel Xeon).", "rev-vdW-DF2 relaxation of a slab in our DFT code (90 atoms): 52 s on 16 vCPUs (Intel Xeon).", "rev-vdW-DF2 single point on a slab in our DFT code, with a search for lower electronic states, 3 runs (90 to 95 atoms): 31 to 283 s each on 16 vCPUs (AMD EPYC, Intel Xeon).", "r²SCAN+rVV10 single point on a slab in our DFT code, with a search for lower electronic states, 2 runs (90 to 95 atoms): 119 to 263 s each on 16 vCPUs (AMD EPYC, Intel Xeon).", "optB88-vdW single point on a slab in our DFT code, with a search for lower electronic states, 2 runs (90 to 95 atoms): 33 to 71 s each on 16 vCPUs (AMD EPYC, Intel Xeon).", "RPBE single point on a slab in our DFT code, with a search for lower electronic states, 2 runs (90 to 95 atoms): 44 to 50 s each on 16 vCPUs (AMD EPYC).", "searches for saddles and their ends with a learned potential, and not DFT (95 atoms): 26 s on one shared H100.", "rev-vdW-DF2 force constants of an adsorbate by finite differences in our DFT code (95 atoms): 802 s on 16 vCPUs (AMD EPYC)."]}